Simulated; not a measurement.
{"formula": "Cr2N", "space_group": "I4_1/amd", "property": "magnetocrystalline anisotropy and orbital moments", "method": {"name": "r²SCAN with spin–orbit coupling, in the projected form, by second variation, summed by tetrahedra, without the spins' canting", "program": "dft", "known_error": "On 20 ferromagnetic metals in our tests, given their measured structures and orders, it had the measured easy direction for 16 and the anisotropy constant within a factor of two for 10, but another order can reverse its sign. r²SCAN has no unique form for spins that can tilt. On 60 random magnets with small cells, in the DFT code but with smearing, older PAW data and coarser k-meshes, the spin–orbit part in its multicollinear form, which we trust less, differed from the projected form's by a median of 21%, and had the other sign for 6."}, "notes": ["The anisotropy is for 0 K, and includes the dipolar energy. We haven't tested the orbital moments against measurements.", "The remaining notes are on the crystal's structure and ground state.", "A non-collinear magnetic order, of which none was calculated, may be lower.", "r²SCAN can give a metal moments that are too large, or that the real one lacks, and can choose the wrong order.", "r²SCAN puts the magnetic metals Cr, Fe and Co too low in energy beside many of their compounds, so this crystal's energy above the hull may be too high."], "caution": "The crystal's structure or ground state is in some doubt; see the notes after the results.", "values": {"anisotropy_constant_MJ_per_m3": -0.26, "anisotropy_energy_meV_per_magnetic_atom": -0.028, "easy_plane_at_right_angles_to": "c", "direction_is_clear_of_the_k_point_error": true, "orbital_moments_μB": {"spins along c": {"Cr": -0.011}, "spins along a": {"Cr": -0.015}}}, "structure": {"origin_choice": 2, "cell": {"a": 4.036, "c": 8.354}, "sites": [["Cr", "8e", 0, 0.25, 0.1113], ["N", "4a", 0, 0.75, 0.125]], "relaxed_in": "r²SCAN", "starting_structure": "a calculated one from the Alexandria database"}, "ground_state": {"method": "r²SCAN", "program": "dft", "energy_above_hull_meV_per_atom": 153, "magnetic_order": "antiferromagnetic"}, "notes_on_the_results": {"notes": ["In the calculated order, spins are opposed in all of the Cr–Cr pairs at 2.74 Å and in all at 2.86 Å. The real crystal's pattern can be another.", "Spin–orbit coupling is added to the collinear state by second variation. In r²SCAN the spin moments within atomic spheres are Cr ±2.40 μB.", "The spins lie in the plane at right angles to c. Along c they cost 0.0276 meV per magnetic atom more, so K = −0.260 MJ/m³, to within about 0.061 from the k-points and how they are summed.", "In meV per magnetic atom, the energy along a less that along c is made of −0.067 from spin–orbit coupling in second variation with smearing, +0.001 from removing the smearing and +0.038 from the dipolar fields between the atoms (without a sample's shape). Half the change in each element's spin–orbit energy is Cr −0.068, N +0.001. That splits what two elements cause together equally between them, and would add up to the first part if second order were exact.", "Orbital moments are means over a site's atoms, projected on orthogonalised (Löwdin) atomic orbitals, in second variation, and positive where parallel to the atom's spin.", "The dipolar part is summed over the spin density of the run without spin–orbit coupling. It leaves out each atom's field on itself, taking an atom to be all the points that lie nearest to it. With touching spheres as the atoms, it would be +0.036 meV per magnetic atom, in place of +0.038.", "In its projected form, r²SCAN sees the spin density only along the direction that is being tested, so a tilt of the spins away from that direction has no exchange field. Symmetry lets the spins cant when they lie along some of these directions. The projected form leaves out the energy of that canting, which can exceed the whole anisotropy, and reverse its sign.", "The finest k-mesh has 4,800 points. The directions' energies are summed on it by tetrahedra, which have no smearing but converge more slowly with the k-mesh. The density, the spin and orbital moments and the elements' shares have a Gaussian smearing of 0.1 eV. The PAW data and the cutoff, of 561 eV, are the defaults of the DFT code.", "The remaining notes are on the crystal's structure and ground state.", "Another structure of this formula, one built by analogy with a form of Mn₂N, in space group Pbcn, lies 26 meV per atom below the crystal.", "Another structure of this formula, a measured one (COD 4311894) in space group P-31m, lies 15 meV per atom below the crystal."]}, "run_times": {"this_property": ["r²SCAN single point (6 atoms, 600 k-points, spin-polarised): 13 s on 4 vCPUs (Intel Xeon).", "NumPy and SciPy, dipolar sum over the spin density: 2 s on 4 vCPUs (Intel Xeon).", "r²SCAN single point with force-theorem magnetic anisotropy, continued from the converged state (6 atoms, 600 k-points, 4,800-point k-mesh for the non-self-consistent bands, spin-polarised): 88 s on 4 vCPUs (Intel Xeon).", "Together these used 6.9 vCPU-minutes."]}}